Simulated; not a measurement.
{"formula": "TiMoPt2", "space_group": "P4/mmm", "property": "orbital make-up of the electronic states", "method": {"name": "r²SCAN, with Löwdin's projections of the states", "program": "our DFT code", "known_error": "In our tests on 61 crystals, our DFT code and VASP agreed within 0.05 eV on a centre and 1 point on a share nine times in ten, but another choice of orbitals often changes a share by 10 to 60% of itself, and typically moves a centre by 0.1 eV, or by 0.3 for an early metal's d and 0.7 for a metal's p."}, "notes": ["Our DFT code projects the states on free atoms' orbitals, made orthogonal by Löwdin's method, and our own script averages over energy, so counts and shares are approximate.", "A shell's centre is the mean energy of the middle 80% of its filled states, over all its element's atoms, and its marks are the means around their 10% and 90% points. Its count includes its share of the bonds, so a formally empty shell has one too.", "Energies are from the Fermi level, and states are counted down to −12 eV, or −17 for Ti 3d and Mo 4d. A shell may have gaps between its marks, so its centre is a mean and needn't be a level. Weight in a distant band can pull a mark far out, and the centre too.", "Densities of states are of both spins, and are converged to about 5%, except beside narrow peaks and in dips. Those at the Fermi level are averaged over about 0.1 eV, so beside a steep edge they take in its tail.", "The rest of the states lies in shells that aren't named, such as most elements' outer s, or in no orbital, as between the atoms. Most metals' empty p shells aren't projected on, so their neighbours' counts and shares take in part of that weight.", "These states are calculated without spin–orbit coupling, which would split Pt 5d."], "structure": {"cell": {"a": 3.877, "c": 4.024}, "sites": [["Ti", "1a", 0, 0, 0], ["Mo", "1c", 0.5, 0.5, 0], ["Pt", "2e", 0, 0.5, 0.5]], "relaxed_in": "r²SCAN", "starting_structure": "a calculated one from the Alexandria database"}, "values": {"filled_shells": {"Ti 3d": {"electrons_per_atom": 2.8, "centre_eV": -2.14, "lower_mark_eV": -5.6, "upper_mark_eV": -0.4}, "Mo 4d": {"electrons_per_atom": 5.3, "centre_eV": -2.45, "lower_mark_eV": -5.8, "upper_mark_eV": -0.4}, "Pt 5d": {"electrons_per_atom": 8.8, "centre_eV": -4.28, "lower_mark_eV": -6.1, "upper_mark_eV": -2.0}}, "states_at_the_fermi_level_per_eV_per_atom": 0.52, "mean_states_per_eV_per_atom_in_ranges_from_the_fermi_level": {"−1.5 to 0 eV": 0.88, "−0.3 to 0 eV": 0.57, "0 to 0.3 eV": 0.65, "0 to 1.5 eV": 0.72}, "shares_at_the_fermi_level_percent": {"Mo 4d": 45, "Ti 3d": 23, "Pt 5d": 20, "the rest": 12}, "states_at_the_fermi_level_per_eV_per_atom_of_its_element": {"Ti 3d": 0.48, "Mo 4d": 0.94, "Pt 5d": 0.2}}, "ground_state": {"method": "r²SCAN", "program": "our DFT code", "energy_above_hull_meV_per_atom": 88, "magnetic_order": "none"}, "notes_on_the_results": {"notes": ["Within 1.5 eV of the Fermi level the density of states, per eV and atom and averaged over about 0.1 eV, is highest (1.20) at −1.45 eV. Within 1.5 eV of the Fermi level it is lowest (0.40) at +1.30 eV."]}, "run_times": {"this_property": ["Our DFT code, r²SCAN single point with density of states (4 atoms, 9×9×9 k-mesh, 4,624-point k-mesh for the density of states): 19 s on 4 vCPUs (AMD EPYC)."]}}